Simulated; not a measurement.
{"formula": "Rb4SiS4", "space_group": "P4_2/nmc", "property": "refractive index and optical absorption", "method": {"name": "r²SCAN+rVV10 by independent particles, moved to HSE06's gap, without excitons, local fields, phonons or spin–orbit coupling", "program": "dft", "known_error": "In our tests on 54 crystals with direct gaps over 1.2 eV, it missed the refractive index measured below the gap by 3% on average, while Abbe numbers were about a quarter too high, and absorption near the edge was often only half the measured."}, "notes": ["The onsets share the error of HSE06's gap. In our tests on 150 semiconductors to which it gave 1 to 4 eV, HSE06 missed the measured gap by 0.3 eV on average, and was up to about 1 eV too narrow in ionic ones.", "The remaining notes are on the crystal's structure and ground state.", "The gap in r²SCAN+rVV10 is typically 20 to 30% too narrow, by our tests."], "caution": "The crystal's structure or ground state is in some doubt; see the notes after the results.", "values": {"refractive_index_at_long_wavelengths": 1.86, "electronic_permittivity": 3.45, "refractive_index_at_589_nm": 1.91, "refractive_index_at_589_nm_by_polarisation": {"across c": 1.91, "along c": 1.9}, "birefringence_at_long_wavelengths": 0.008, "birefringence_at_589_nm": 0.008, "abbe_number": 23, "onset_of_direct_absorption_at_1_per_μm_eV": 4.29, "onset_above_band_gap_eV": 0.44, "onset_of_direct_absorption_at_10_per_μm_eV": 4.79, "direct_absorption_at_589_nm_per_μm": 0, "efficiency_of_an_ideal_solar_cell_0.5_μm_thick_by_direct_absorption_percent": 0.0}, "structure": {"origin_choice": 2, "cell": {"a": 9.015, "c": 6.859}, "sites": [["Rb", "8g", 0.25, 0.0285, 0.5992], ["Si", "2a", 0.75, 0.25, 0.75], ["S", "8g", 0.25, 0.552, 0.0767]], "relaxed_in": "r²SCAN+rVV10", "starting_structure": "a calculated one from the Alexandria database"}, "ground_state": {"method": "r²SCAN+rVV10", "program": "dft", "energy_above_hull_meV_per_atom": 20, "magnetic_order": "none"}, "notes_on_the_results": {"notes": ["Every transition is moved up by 0.65 eV, which makes the least direct gap 3.85 eV, as in HSE06. That is also its band gap.", "The transition across r²SCAN+rVV10's least direct gap, at Γ, is weak: its Kane energy 2|p|²/m is 0.03 eV, as a mean over polarisations (0.04 across c and 0.00 along c). That is summed over the 2 transitions within about 0.03 eV of the lowest. The first transition at that point whose mean Kane energy is 1 eV or more lies 0.67 eV higher.", "Direct absorption that is under 1 per μm, but can still matter in a thick piece, begins at the least direct gap of 3.85 eV.", "Some polarisation reaches 1 per μm at 4.21 eV, and at 4.51 eV all of them do, a spread of 0.30 eV. By axis, it is first reached at 4.21 eV across c and 4.51 eV along c.", "Up to 11 eV, the mean ε₂, smoothed by 0.1 eV, has a peak of 4.9 at 6.7 eV.", "The remaining notes are on the crystal's structure and ground state.", "The crystal lies 20 meV per atom above another structure of this formula, one built by analogy with a form of Rb₄SnS₄, in space group P-43n."]}, "run_times": {"this_property": ["HSE06 single point with band energies (18 atoms, 8 k-points, bands at 4 k-points): 45 s on 16 vCPUs (Intel Xeon).", "r²SCAN+rVV10 single point with independent-particle optics (18 atoms, 36 k-points, 161 bands, k·p interpolation between the k-points): 72 s on 4 vCPUs (Intel Xeon).", "r²SCAN+rVV10 single point with independent-particle optics (18 atoms, 36 k-points, 1 k-point for the optics, 41 empty bands): 42 s on 4 vCPUs (Intel Xeon).", "Together these used 20 vCPU-minutes."]}}